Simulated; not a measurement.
{"formula": "HfMoFe4", "space_group": "F-43m", "property": "optical response and colour of a metal", "method": {"name": "r²SCAN", "program": "dft", "known_error": "In our tests on 21 metals, its reflectance near 633 nm missed the measured one by 4 percentage points in the median, but by 19 to 28 in copper, TiN and AuAl₂, and in an earlier test by 38 in VN."}, "notes": ["The spectrum is that of independent particles, without local fields or spin–orbit coupling. The free electrons' damping isn't calculated, but taken as 0.1 eV. The transitions between bands are smeared by 0.1 eV, and their lifetimes, which would smooth peaks and dips, are left out.", "A reflectance is a flat surface's at normal incidence, and the colour is that of its mirror reflection in daylight. They and ε are means over polarisations. The film is free-standing and has that mean ε, and the sunlight is AM1.5G. The sphere is far smaller than the wavelength, and a value for a range is a mean over photon energy.", "These are the figures of the magnetic order that is given, and can change much with that order. The plasma energy and colour can be far off if the moments are false.", "The lowest plasmon is taken as the first energy at which ε₁ rises through zero with an ε₂ under 2, or under 5 if that zero is sharp. The strongest peak of energy loss can lie far higher. Over 8 eV ε₁ often grazes zero, so the plasmon can be many eV wide, and another zero could have counted. Its energy hasn't been tested against measurement.", "The remaining notes are on the crystal's structure and ground state.", "r²SCAN puts the magnetic metals Cr, Fe and Co too low in energy beside many of their compounds, so one that has been made can seem unstable, most of all where that element is among its competing phases.", "r²SCAN can give a metal moments that are too large, or that the real one lacks, and can choose the wrong order."], "structure": {"cell": {"a": 6.917}, "sites": [["Hf", "4a", 0, 0, 0], ["Mo", "4c", 0.25, 0.25, 0.25], ["Fe", "16e", 0.6244, 0.6244, 0.6244]], "relaxed_in": "r²SCAN", "starting_structure": "a calculated one from the Alexandria database"}, "values": {"unscreened_plasma_energy_of_free_electrons_eV": 3.11, "lowest_plasmon_eV": 9.2, "interband_onset_eV": null, "reflectance_percent": {"450 nm": 58, "550 nm": 61, "633 nm": 61, "650 nm": 62}, "permittivity_at_633_nm": {"ε1": -2.1, "ε2": 30}, "interband_ε2": {"0.5 eV": 34, "0.75 eV": 45, "1 eV": 64, "1.25 eV": 49, "1.5 eV": 36, "2 eV": 29, "3 eV": 18, "5 eV": 9.1}, "plasmonic_quality_−ε1/ε2_at_633_nm": 0.07, "colour_CIELAB": {"L*": 82, "a*": -1, "b*": 2, "C*": 3}, "sunlight_absorbed_by_an_opaque_piece_percent": 38, "daylight_through_a_10_nm_film_percent": 15, "absorption_of_a_small_sphere_in_water_um2_per_um3": {"400 to 700 nm": 11, "700 to 1350 nm": 3.2}, "mean_interband_ε2_from_800_to_2500_nm": 48}, "ground_state": {"method": "r²SCAN", "program": "dft", "energy_above_hull_meV_per_atom": 114, "magnetic_order": "ferromagnetic"}, "notes_on_the_results": {"notes": ["The mean ε₁ first rises through zero at 0.43 eV, but with an ε₂ of 48 that is too damped to count as a plasmon. The lowest zero that is sharp, or has little loss, is the plasmon at 9.20 eV.", "Up to 8 eV, the mean ε₂ of the transitions between bands has a local peak of 64 at 1.0 eV. It is already over 1 at 0.3 eV, the lowest energy that is looked at, so no onset is given. A clear window, in which it stays under 1 just above the plasmon, is looked for only where the plasmon lies under 5 eV.", "The absorption of a small sphere of it in water has no strong, clear peak between 0.5 and 5 eV, but rises to 59 μm² per μm³ by 5 eV. The sphere's plasmon needs ε₁ near −3.5 and a small ε₂."]}, "run_times": {"this_property": ["r²SCAN single point with independent-particle optics (6 atoms, 10×10×10 k-mesh, 115 bands, k·p interpolation between the k-points, spin-polarised): 52 s on 4 vCPUs (AMD EPYC)."]}}